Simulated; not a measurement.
{"formula": "CuMg2InS4", "space_group": "I-42m", "property": "Seebeck coefficient against doping and temperature", "of": {"carriers": "holes"}, "method": {"name": "Boltzmann equation at a constant relaxation time, on r²SCAN's bands with spin–orbit coupling", "program": "The DFT code and BoltzTraP2 26.3.1"}, "notes": ["BoltzTraP2 interpolated the bands from 120 k-points that symmetry leaves distinct, and misses further points near the edges by about 1 meV.", "Each mass is that of one parabolic band with as many holes and the same conductivity or Seebeck coefficient.", "The values without an axis are for grains of all orientations side by side.", "While one sign of carrier conducts, the coefficient depends on how the relaxation time changes with energy, and not on its length. The second set of values has scattering in proportion to the density of states, which in doped crystals missed measurements by more, nearly always falling short, and sometimes had the wrong sign.", "Doping only moves the Fermi level in the static crystal's bands, which is crude at 10²¹ per cm³. Phonon drag and polarons are left out, and whether the crystal can be so doped or so heated isn't calculated.", "The remaining notes are on the crystal's structure and ground state.", "r²SCAN puts Cu's and Ag's filled d levels too high, so such a compound's gap is typically 0.6 to 1.1 eV too narrow, and can close."], "caution": "Some of these results are doubtful; see the notes after them.", "structure": {"cell": {"a": 5.609, "c": 11.159}, "sites": [["Cu", "2a", 0, 0, 0], ["Mg", "4d", 0, 0.5, 0.25], ["In", "2b", 0, 0, 0.5], ["S", "8i", 0.2385, 0.2385, 0.1223]], "relaxed_in": "r²SCAN", "starting_structure": "a calculated one, made by putting other elements into a structure from the Materials Project or the Crystallography Open Database and relaxing it with the learned potential PET-OMat"}, "values": {"net_doping_per_cm3": [1e+18, 1e+19, 1e+20, 1e+21], "seebeck_coefficient_microvolt_per_K": {"300 K": [729, 531, 337, 163], "600 K": [815, 617, 419, 224], "900 K": [841, 650, 452, 254]}, "seebeck_coefficient_with_scattering_by_density_of_states_microvolt_per_K": {"300 K": [594, 397, 212, 76], "600 K": [735, 536, 340, 159], "900 K": [148, 591, 403, 211]}, "seebeck_coefficient_by_axis_microvolt_per_K": {"a": {"300 K": [731, 533, 339, 165], "600 K": [818, 619, 421, 226], "900 K": [845, 652, 454, 256]}, "c": {"300 K": [720, 522, 328, 152], "600 K": [803, 604, 406, 211], "900 K": [823, 638, 440, 242]}}, "conductivity_over_relaxation_time_1e18_per_ohm_m_s": {"300 K": [0.011, 0.11, 1.0, 9.1], "600 K": [0.0069, 0.068, 0.68, 6.3], "900 K": [0.005, 0.05, 0.49, 4.7]}, "conductivity_over_relaxation_time_by_axis_1e18_per_ohm_m_s": {"a": {"300 K": [0.013, 0.13, 1.3, 11], "600 K": [0.0086, 0.086, 0.85, 7.9], "900 K": [0.0063, 0.063, 0.63, 5.9]}, "c": {"300 K": [0.0058, 0.058, 0.57, 4.8], "600 K": [0.0034, 0.034, 0.34, 3.1], "900 K": [0.0024, 0.024, 0.23, 2.2]}}, "undoped_seebeck_coefficient_microvolt_per_K": {"900 K": -726}, "undoped_seebeck_coefficient_with_scattering_by_density_of_states_microvolt_per_K": {"900 K": -765}, "undoped_seebeck_coefficient_by_axis_microvolt_per_K": {"a": {"900 K": -707}, "c": {"900 K": -772}}, "undoped_conductivity_over_relaxation_time_1e18_per_ohm_m_s": {"900 K": 0.0014}, "undoped_conductivity_over_relaxation_time_by_axis_1e18_per_ohm_m_s": {"a": {"900 K": 0.0015}, "c": {"900 K": 0.0012}}, "undoped_carriers_of_each_sign_per_cm3": {"900 K": 1.4e+16}, "fermi_level_below_the_valence_band_top_eV": {"300 K": [-0.14, -0.08, -0.02, 0.06], "600 K": [-0.36, -0.24, -0.12, 0.0], "900 K": [-0.61, -0.43, -0.25, -0.07]}, "conductivity_mass_in_electron_masses": {"300 K": [2.7, 2.7, 2.7, 3.1], "600 K": [4.1, 4.1, 4.1, 4.5], "900 K": [5.7, 5.7, 5.7, 6.0]}, "seebeck_mass_in_electron_masses": {"300 K": [6.2, 6.2, 6.3, 6.9], "600 K": [6.0, 6.0, 6.0, 5.9], "900 K": [5.2, 5.2, 5.2, 5.0]}, "highest_power_factor_over_relaxation_time_1e10_W_per_m_K2_s": {"300 K": 24, "600 K": 32, "900 K": 30}, "doping_at_that_power_factor_per_cm3": {"300 K": 1e+21, "600 K": 1e+21, "900 K": 1e+21}, "seebeck_coefficient_at_that_power_factor_microvolt_per_K": {"300 K": 163, "600 K": 224, "900 K": 254}, "gap_of_these_bands_eV": 1.5}, "ground_state": {"method": "r²SCAN", "program": "dft", "energy_above_hull_meV_per_atom": 28, "magnetic_order": "none"}, "notes_on_the_results": {"notes": ["The bands have a gap of 1.50 eV, against a gap of 1.53 eV without spin–orbit coupling.", "Within 0.3 eV of their top, the valence bands have maxima at Γ (one valley), at Γ (one valley, 0.05 eV lower), at Γ (one valley, 0.10 eV lower), at the zone-boundary point k = (0.5, 0.5, 0.5) (2 valleys, with one spin, 0.15 eV lower) and further off at other points. Here k is in the reciprocal axes of the conventional cell. Valleys with a barrier of under 15 meV between them count as one. Where the coupling parts the spins, a valley that is named for a point may lie beside it.", "At 900 K and light doping, the undoped crystal's own electrons and holes shrink the second set's values, which then hang on the gap.", "The undoped values hang on the gap, and the coefficient above all on the assumption that electrons and holes have the same relaxation time. At 900 K they hold only for a perfect crystal, since a real one's defects can outnumber so few carriers. At 900 K the coefficient can be tens of μV/K off, since the sums count no state over 18 kT from the Fermi level. At 300 and 600 K the gap is too wide for the sums to give them.", "The highest power factor is sought among the dopings of 10¹⁷ to 10²¹ per cm³ that give the coefficient the carriers' own sign, and leave the Fermi level within 0.5 eV of the gap. At 300, 600 and 900 K it is still rising at one of those limits."], "on_the_method": {"known_error": "In our only tests with gaps over 1 eV in r²SCAN, on three oxides and TiCoSb, whose gaps reach 2.2 eV, it fell short of all 14 measured coefficients, typically by a third."}}, "run_times": {"this_property": ["r²SCAN+SOC single point with band energies, 3 runs (8 atoms, 75 k-points): from 12 s (bands at 30 k-points) to 22 s (bands at 78 k-points) on 16 vCPUs (AMD EPYC), summing to 48 s.", "BoltzTraP2, band interpolation and Boltzmann transport (8 atoms, 12 bands, 120 irreducible k-points): 6 s on 4 vCPUs (Intel Xeon).", "BoltzTraP2, band interpolation and search for valleys (8 atoms, 12 bands, 120 irreducible k-points): 3 s on 4 vCPUs (Intel Xeon).", "Together these used 13 vCPU-minutes."]}}